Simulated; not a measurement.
{"formula": "CdSe", "space_group": "P6_3mc", "property": "surface energy and band edges", "of": {"face": "(1 0 -1 0)", "termination": "CdSe, with Cd2Se2 at 1.25 Å beneath it as cut"}, "method": {"name": "r²SCAN+rVV10 on a slab, with HSE06 for the band edges that are marked so", "program": "dft", "known_error": "In our tests on ten faces, ionisation energies were on average 0.4 eV off in HSE06 and 0.8 in r²SCAN, and up to 1.1 and 1.7 too low (MgO), and seven faces' affinities 0.3 and 0.4 eV off on average, and up to 0.9 and 1.2; the surface energy is untested."}, "notes": ["The band edges are the crystal's own, and leave out the face's states in the gap.", "The cut breaks 6.6 Cd–Se (2.64 Å) bonds per nm², for the two new faces together.", "The slab is bare and stoichiometric. A learned potential (PET-OMat) chose its cut and starting positions, from which r²SCAN+rVV10 relaxed it, with its middle held. A reconstruction may have been missed.", "The remaining notes are on the crystal's structure and ground state.", "A crystal with this formula and space group has been made, but this one began from another, predicted structure, and needn't have the same arrangement of atoms."], "caution": "The crystal's structure or ground state is in some doubt; see the notes after the results.", "structure": {"cell": {"a": 4.316, "c": 14.081}, "sites": [["Cd", "2a", 0, 0, 0], ["Cd", "2b", "1/3", "2/3", 0.2501], ["Se", "2a", 0, 0, 0.1877], ["Se", "2b", "1/3", "2/3", 0.4379]], "relaxed_in": "r²SCAN+rVV10", "starting_structure": "a calculated one from the Open Quantum Materials Database", "slab": {"atoms": 40, "thickness_A": 18.7, "surface_cell": {"a": 4.32, "b": 14.08, "gamma": 90.0}}}, "values": {"surface_energy_J_per_m2": 0.53, "ionisation_energy_eV": 6.11, "electron_affinity_eV": 5.05, "ionisation_energy_hse06_eV": 6.4, "electron_affinity_hse06_eV": 4.84, "gap_at_face_eV": 0.74, "filled_surface_states_above_valence_top_eV": 0.32, "tensile_surface_stress_averaged_over_directions_N_per_m": 0.0, "outer_atoms_move_out_from_slab_middle_A": {"Cd": -0.72, "Se": 0.22}}, "measured": ["Measured on CdSe (hexagonal, P63mc): electron affinity 4.95 eV.", "Measured on CdSe (wurtzite, P63mc): electron affinity 4.95 eV (300 K).", "Measured on CdSe (wurtzite, P63mc): ionisation energy 6.62 eV (photothreshold)."], "ground_state": {"method": "r²SCAN+rVV10", "program": "dft", "energy_above_hull_meV_per_atom": 0, "magnetic_order": "none"}, "notes_on_the_results": {"notes": ["Another cut of this face gives 0.57 J/m².", "The remaining notes are on the crystal's structure and ground state.", "At its size, the gap in r²SCAN+rVV10 is typically 20 to 40% too narrow, by our tests, and can be under half the real one."]}, "run_times": {"this_property": ["The learned potential PET-OMat, first guess at the structure, which DFT may not use (8 atoms): 6 s on 4 vCPUs (AMD EPYC).", "The learned potential PET-OMat, screening and relaxations of candidate slabs, 3 runs (at most 128 atoms): from 45 s (1 face) to 3.6 min (14 faces) on 16 vCPUs, summing to 5.4 min.", "r²SCAN+rVV10 relaxation in a fixed cell, 9 runs (cell with vacuum): from 36 s (24 atoms, 8 k-points, 5 steps) to 1.9 min (40 atoms, 27 k-points, 2 steps) on 16 vCPUs (AMD EPYC), summing to 11 min.", "r²SCAN+rVV10 single point, 13 runs: from 27 s (24 atoms, 10 k-points, cell with vacuum) to 7.6 min (80 atoms, 28 k-points, cell with vacuum) on 16 vCPUs (AMD EPYC), summing to 24 min.", "r²SCAN+rVV10 single point, 9 runs: from 20 s (8 atoms, 72 k-points) to 94 s (24 atoms, 10 k-points, cell with vacuum) on 4 vCPUs (AMD EPYC), summing to 6.6 min.", "r²SCAN+rVV10 single point with band energies, 4 runs (cell with vacuum): from 1.7 min (40 atoms, 10 k-points, bands at 21 k-points) to 5.4 min (40 atoms, 52 k-points, bands at 24 k-points) on 16 vCPUs (AMD EPYC), summing to 12 min.", "r²SCAN+rVV10 single point with band energies, 2 runs (8 atoms, bands at 1 k-point): 12 s (98 k-points) and 13 s (50 k-points) on 4 vCPUs (AMD EPYC).", "HSE06 single point (8 atoms, 98 k-points): 25 s on 16 vCPUs (AMD EPYC).", "HSE06 single point, 4 runs (cell with vacuum): from 5.5 min (24 atoms, 3 k-points) to 29 min (24 atoms, 10 k-points) on 16 vCPUs (AMD EPYC), summing to 58 min.", "Together these used 30 vCPU-hours.", "These runs were for 5 cuts of its faces together."]}}